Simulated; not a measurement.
{"formula": "KHoBeF6", "space_group": "P2_1/m", "property": "lattice thermal conductivity", "of": {"temperature_K": 300}, "method": {"name": "the phonons' Boltzmann equation with three-phonon, four-phonon and isotope scattering, and wave-like tunnelling between branches, on forces from r²SCAN", "program": "Our DFT code, phono3py 4.13 and FourPhonon 1.3, with our own scripts for the force constants", "known_error": "In our test of r²SCAN near 300 K on 7 crystals with such strongly damped phonons, it was typically a factor of 1.4 from the measured value, and mostly too low."}, "notes": ["The crystal is taken as perfectly ordered, and any mixing of its elements on one kind of site, as in a solid solution, would usually lower the conductivity, and greatly if their masses differ widely.", "The conductivity is a mean over directions, for the perfect lattice as it is at 0 K, whether or not that survives to this temperature.", "The force constants were fitted to the forces in 78 randomly displaced supercells, with Born charges found by perturbation theory in our DFT code with r²SCAN.", "The strongest bonds set the cubic forces' share, which says little of a loosely held atom.", "The carriers' medians are weighted by the heat that each mode carries, and that of the free path needn't be the product of the other two. These medians follow whichever modes still carry the heat, so more scattering can raise them.", "Branches are counted from the lowest at each wavevector.", "The phonons' mesh has 441 wavevectors, and a listed mode's share of the heat is that of all its equivalent wavevectors together. The modes nearest Γ also stand for the longer waves that the mesh misses, so their shares, and those of the lowest frequencies, depend on the mesh. The four-phonon rates are sampled at random, so the lifetime and share of a mode that is scattered mostly that way can be far off.", "Tunnelling between branches is in the conductivity, and is left out of the shares of the heat and of the medians.", "The 4f levels of Ho, which scatter phonons and hold heat in a real crystal, are left out.", "An element's sites are numbered in the order in which the structure lists them.", "Wavevectors q are in the reciprocal axes of the conventional cell.", "Our tests of these vibrations against measurement had no crystal with a partly filled 4f shell in the core.", "The remaining notes are on the crystal's structure and ground state.", "Ho is calculated as trivalent, with its 4f electrons held in the core, so their moment and levels are left out. Its PAW file is pslibrary's, regenerated with an added f projector that was set by agreement with VASP.", "The gap in r²SCAN is usually too narrow, but the 4f levels that are left out, above all Pr's and Tb's, can really lie inside a wide gap, and make the real one narrower still."], "caution": "Some of these results are doubtful; see the notes after them.", "structure": {"cell": {"a": 6.29, "b": 5.781, "c": 6.936, "beta": 112.89}, "sites": [["K", "2e", 0.0701, 0.25, 0.2078], ["Ho", "2e", 0.3867, 0.25, 0.8212], ["Be", "2e", 0.7668, 0.25, 0.5357], ["F", "2e", 0.5509, 0.25, 0.5856], ["F", "2e", 0.9878, 0.25, 0.7413], ["F", "4f", 0.2291, 0.5351, 0.5964], ["F", "4f", 0.3202, 0.5019, 0.0377]], "relaxed_in": "r²SCAN", "starting_structure": "a calculated one from the Materials Project"}, "values": {"conductivity_W_per_m_K": 1.3, "conductivity_by_axis_W_per_m_K": {"a": 1.2, "b": 1.6, "c": 0.97}, "principal_conductivities_W_per_m_K": [0.94, 1.2, 1.6], "isotopically_pure_conductivity_W_per_m_K": 1.3, "conductivity_in_100_nm_grains_W_per_m_K": 1.2, "conductivity_by_axis_within_one_100_nm_grain_W_per_m_K": {"a": 1.1, "b": 1.5, "c": 0.89}, "frequency_below_which_heat_is_carried_in_100_nm_grains_cm-1": {"50%": 61, "90%": 337}, "percent_of_heat_by_the_lowest_three_branches_in_100_nm_grains": 57, "lattice_thermal_diffusivity_mm2_per_s": 0.48, "isochoric_heat_capacity_MJ_per_m3_K": 2.6, "heat_carriers": {"median_free_path_nm": 4.6, "median_speed_km_per_s": 2.2, "median_lifetime_ps": 1.7, "percent_of_heat_capacity_that_carries_half_the_heat": 1.3}, "frequency_below_which_heat_is_carried_cm-1": {"50%": 57, "90%": 316}, "percent_of_heat_by_frequency_cm-1": {"0 to 50": 45, "50 to 100": 24, "100 to 150": 7, "150 to 200": 5, "200 to 250": 4, "250 to 300": 4, "300 to 350": 4, "350 to 400": 3, "over 400": 5}, "percent_of_heat_by_branch": {"1": 16, "2": 27, "3": 18, "4": 3, "5": 2, "6": 1, "7 to 54": 32}, "modes_that_carry_the_most_heat": [{"branch": 3, "at": "q = (0, 1/9, 0)", "equivalent_wavevectors": 2, "frequency_cm-1": 33, "speed_km_per_s": 5.1, "lifetime_ps": 9.4, "percent_of_heat": 3.6}, {"branch": 3, "at": "q = (1/7, 0, 0)", "equivalent_wavevectors": 2, "frequency_cm-1": 34, "speed_km_per_s": 4.0, "lifetime_ps": 12, "percent_of_heat": 3.5}, {"branch": 3, "at": "q = (0, 0, 1/7)", "equivalent_wavevectors": 2, "frequency_cm-1": 30, "speed_km_per_s": 4.1, "lifetime_ps": 11, "percent_of_heat": 3.2}, {"branch": 1, "at": "q = (0, 0, 1/7)", "equivalent_wavevectors": 2, "frequency_cm-1": 19, "speed_km_per_s": 3.0, "lifetime_ps": 17, "percent_of_heat": 2.5}, {"branch": 2, "at": "q = (1/7, 1/9, 0)", "equivalent_wavevectors": 4, "frequency_cm-1": 30, "speed_km_per_s": 2.9, "lifetime_ps": 9.5, "percent_of_heat": 2.3}, {"branch": 2, "at": "q = (1/7, 0, 0)", "equivalent_wavevectors": 2, "frequency_cm-1": 23, "speed_km_per_s": 2.8, "lifetime_ps": 12, "percent_of_heat": 1.9}, {"branch": 2, "at": "q = (0, 1/9, 0)", "equivalent_wavevectors": 2, "frequency_cm-1": 21, "speed_km_per_s": 3.3, "lifetime_ps": 11, "percent_of_heat": 1.7}, {"branch": 1, "at": "q = (1/7, 1/9, −1/7)", "equivalent_wavevectors": 4, "frequency_cm-1": 26, "speed_km_per_s": 2.8, "lifetime_ps": 5.9, "percent_of_heat": 1.4}], "heat_capacity_weighted_anharmonic_linewidth_percent_of_frequency": 6.1, "cubic_forces_at_classical_thermal_displacements_percent_of_harmonic": 19, "four_phonon_percent_of_heat_carrying_phonons_scattering": 27, "tunnelling_percent_of_conductivity": 32}, "ground_state": {"method": "r²SCAN", "program": "our DFT code", "energy_above_hull_meV_per_atom": 0, "magnetic_order_without_4f_moments": "none"}, "notes_on_the_results": {"notes": ["The direction of the lowest principal value lies 3° from the normal to a and b.", "The conductivity would be 39% higher without four-phonon scattering, and unchanged in the relaxation-time approximation.", "Our own correction for the longest sound waves, which phono3py's mesh samples poorly, gives 9% of the conductivity.", "The grains' walls are taken to scatter every phonon. The conductivity in grains includes 0.40 W/(m K) of tunnelling, which was calculated again with the walls' scattering added to the modes' widths. The values by axis within one grain include tunnelling.", "Tunnelling isn't calculated again for the mean values without four-phonon scattering and with one isotope of each element, but is held at 0.40 W/(m K).", "By the fitted force constants, the lowest optical mode at Γ is 64 cm⁻¹, with 93% of its kinetic energy on F (73% on F3 and 13% on F1); and the lowest mode of the waves that double the cell, at q = (0, 0, 1/2), is 27 cm⁻¹, with 89% of its kinetic energy on F (65% on F3 and 14% on F1). Under 40 cm⁻¹ the fit can be off by tens of cm⁻¹, and can hide a weak instability. A mode can be low because its atoms are heavy, so these shares needn't show which atom is held most loosely.", "At 300 K its phonons are strongly damped. Heat then also shifts their frequencies, which is left out, and can change the value by a third or more.", "A separate calculation of its harmonic spectrum, by frozen waves, found no imaginary mode at its own wavevectors."]}, "run_times": {"this_property": ["Drawing of randomly displaced supercells: 3 s on 4 vCPUs (Intel Xeon).", "Our DFT code, r²SCAN single point, 72 runs: from 8 s (72 atoms, 4 k-points) to 32 s (90 atoms, 9 k-points) on 16 vCPUs, summing to 18 min.", "Our DFT code, r²SCAN single point, 10 runs: from 16 s (54 atoms, 4 k-points) to 25 s (90 atoms, 2 k-points) on 4 vCPUs (AMD EPYC), summing to 3.5 min.", "Our DFT code, r²SCAN DFPT permittivity and Born charges with their ground state (18 atoms, 40 k-points): 77 s on 16 vCPUs (AMD EPYC).", "phono3py and FourPhonon, phonon Boltzmann transport with three-phonon scattering and randomly sampled four-phonon processes, after a fit of force constants to given forces (18 atoms, 441 three-phonon q-points): 8.6 min on 16 vCPUs (AMD EPYC).", "Together these used 7.7 vCPU-hours."]}}